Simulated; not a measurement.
{"title": "the first reaction of Cl₂ near the Si–Ge back bond of (*Ge)(*Si)SiCl₂, on Si₀.₅Ge₀.₅(100)-(2×1), with one Cl on each dimer atom (after 1 Cl₂)", "sort": "an etchant's first reaction at a bond", "process": "chemical etching, by neutral molecules or atoms in a vacuum, with no ions, light or solvent", "equation": "the surface + Cl₂(g) → 2 Cl (together on the site's own Si49), with the surface's Ge41–Si49 (the named bond) and Si49–Cl81 parted, and Ge41–Cl81 formed", "notation": "A star marks an atom that is bound to the rest of the solid, a dot a dangling bond, and (g) one molecule or atom in the gas.", "surface": "Si₀.₅Ge₀.₅(100)-(2×1), with one Cl on each dimer atom. The surface had already been through (*Ge)(*GeCl)(*Si)SiCl + Cl₂(g) → (*Ge)(*Si)SiCl₂ + *GeCl₂. Each earlier step gave the lowest such product that a search found, whatever its barrier.", "molecules": ["Cl₂, chlorine"], "method": {"slab": "The slab was cut from the bulk crystal, with 7 atomic layers and an H-capped back. The lowest 2 layers and their H are held. For this record DFT relaxed all but the 32 held atoms of the slab's 82 (Ge₂₈Si₂₈H₁₆Cl₁₀), in a periodic cell of 11.07 by 11.07 Å at 90° (1.22 nm²) that is 27.5 Å high.", "dft": "Plane-wave PAW DFT, with a cutoff of 510 eV (around which the plane waves fade out), a 2×2 mesh of k-points shifted from Γ by 0.5 and 0.5 of a step, Gaussian smearing of 0.01 eV and a dipole correction. Each gas is one molecule in a box, at the same cutoff. Structures were converged on r²SCAN+rVV10's own forces, to 0.03 eV/Å unless a doubt says otherwise, by our optimiser, in which a learned potential only chooses the next point. Each energy is then a single point with a search for lower electronic states, magnetic ones included. The values in HSE06-D3(BJ), rev-vdW-DF2 and RPBE are such single points on r²SCAN+rVV10's structures, and not those methods' own minima or saddles. RPBE has no dispersion term, so can put a state that dispersion binds, as it does a large adsorbed molecule, far too high.", "search": "Paths were searched with the potential PET-MAD (PET-MAD-S 1.6, learned from r²SCAN without spin), with D3(BJ) added. From 3 choices of reacting atoms it relaxed 110 poses with the bonds half made, tried to climb from 16 of them to saddles, and drove the bonds from 10 other starts, and found 8 paths, repeats included. The choices were of these sorts: end on; side on. 2 of the lowest paths were then tried in DFT. The record gives one that runs downhill from the gas if there is one, and otherwise the lowest, preferring those without side reactions. Each saddle has a negative curvature in DFT, and was followed down on both sides. A lower path, or another reaction altogether, may exist. Any barrier between the gas and the path's start wasn't searched for in DFT. Beside those counts, a second search from 40 new starts, with another learned potential, offered DFT no further path. Paths that begin after some other reaction were refused.", "clusters": "A value “on a cluster” is the slab's in HSE06-D3(BJ), plus the named method's less HSE06-D3(BJ)'s on H12Cl4Ge4Si2, which is cut from each structure around the reacting atoms, with H on its 12 cut bonds. A gas is its own cluster. Those runs are the DFT code's, all-electron and scalar-relativistic, with the functionals in x2c-TZVPPall with added diffuse functions, and with no counterpoise correction. Whatever the cluster leaves out, such as most of a molecule's binding by dispersion, stays the hybrid's. As a test of the cut, the change from r²SCAN+rVV10 to HSE06-D3(BJ) in the barrier differs by 0.02 eV between cluster and slab, or 2% of that value.", "zero_point_terms": "They are harmonic, from the vibrations of 8 atoms at and around the reacting bonds, with all the others held.", "warnings": "The optimiser's points go through the program's interface for dynamics, which can warn of a trajectory's energy whenever the search jumps to an unrelated structure. A real change of electronic state at a given structure shows against its single point, and is then listed as a doubt."}, "known_errors": ["Where 17 saddles from the same search were set against experiments, mostly for small molecules on silicon and metals, r²SCAN+rVV10's energy from the gas was off by 0.38 eV on average (70% of their mean size), and too low in 16. Against seven measured activation energies of eliminations from silanes, halodisilanes and germanes in the gas, r²SCAN+rVV10 with zero-point terms was off by 0.18 eV on average (8%), and missed our mark on the changes between like reactions (0.28 eV off, or about 100% of their mean size). On those molecules ωB97M-V (7%) and CCSD(T) (5%) met our marks. The highest step of one atom's removal didn't predict the measured activation energies of eight whole etches of Si and SiO₂, and missed our mark. Three of those, all by halogens or their atoms, had a stage for which no path to a stable product was found, and the other five were off by 0.8 eV on average (about 80%).", "In a random 44 steps with a whole barrier, a harder search from another seed moved that by a mean 0.04 eV (3%), and lowered no highest saddle by over 0.05 eV, but in two it found only a barrier 0.3 or 0.5 eV (5 or 48%) higher. Of eight with a partial or stray path, it lowered one by 1.05 eV (75% of those barriers' mean). Of 11 with no barrier, it gave a saddle in one. ", "Energies are electronic ones, extrapolated to no smearing, with no zero-point, thermal or entropy terms and no spin–orbit coupling. They hold for this slab and coverage, and the slab's size wasn't varied for this case.", "A surface that earlier steps prepared may not be in its lowest form. ", "Only this bond was searched, so the etchant may react more easily at another. "], "doubts": ["The alloy is one random arrangement, with each layer half Ge and every dimer Si–Ge, whereas Ge gathers at a real face.", "Some of these results are doubtful; see the notes after them."], "reacting_bonds": {"mechanism_searched": "A search for the cleavage of just this bond found no path from the whole etchant and surface. So this one asked only for one Cl–Cl bond's parting beside it, and the equation tells what followed.", "how_the_search_began": "end on", "bonds_to_break": ["Cl83–Cl84"], "pairs_that_the_search_drew_together": ["Ge41–Cl83"]}, "outcome": "One saddle was found on the path.", "values": [{"quantity": "barrier", "definition": "The energy of the saddle less that of the adsorbed complex. The path itself starts 0.59 eV above the latter, and no barrier between those two was calculated.", "eV": {"r²SCAN+rVV10": 0.74, "HSE06-D3(BJ)": 0.9, "rev-vdW-DF2": 0.65, "RPBE": 1.24, "ωB97M-V on a cluster": 1.18}, "agreement": "The slab's 3 methods with dispersion span 0.25 eV, or 34% of r²SCAN+rVV10's value.", "zero_point_term_to_add_eV": {"r²SCAN+rVV10": -0.01}}, {"quantity": "saddle's energy from the gas", "definition": "The energy of the saddle less that of the reactants apart. It's negative where the saddle lies below the gas's level.", "eV": {"r²SCAN+rVV10": 0.53, "HSE06-D3(BJ)": 0.68, "rev-vdW-DF2": 0.45, "RPBE": 1.38, "ωB97M-V on a cluster": 0.97}, "agreement": "The slab's 3 methods with dispersion agree on the sign, and span 0.23 eV, or 43% of r²SCAN+rVV10's value. RPBE, without dispersion, has the same sign as r²SCAN+rVV10.", "zero_point_term_to_add_eV": {"r²SCAN+rVV10": 0.0}}, {"quantity": "reverse barrier", "definition": "The energy of the saddle less that of the path's end.", "eV": {"r²SCAN+rVV10": 2.75, "HSE06-D3(BJ)": 2.84, "rev-vdW-DF2": 2.35, "RPBE": 2.02, "ωB97M-V on a cluster": 3.3}, "agreement": "The slab's 3 methods with dispersion span 0.49 eV, or 18% of r²SCAN+rVV10's value.", "zero_point_term_to_add_eV": {"r²SCAN+rVV10": -0.04}}, {"quantity": "largest rise", "definition": "Each method's own largest rise from one state to a later one, between the reactants and the products, among the states that it calculated. In r²SCAN+rVV10 it's from the adsorbed complex to the saddle.", "eV": {"r²SCAN+rVV10": 0.74, "HSE06-D3(BJ)": 0.9, "rev-vdW-DF2": 0.65, "RPBE": 1.38, "ωB97M-V on a cluster": 1.18}, "agreement": "The slab's 3 methods with dispersion span 0.25 eV, or 34% of r²SCAN+rVV10's value.", "zero_point_term_to_add_eV": {"r²SCAN+rVV10": -0.01}}, {"quantity": "adsorption energy", "definition": "The energy of the adsorbed complex less that of the reactants apart. It's negative where the gas binds, before it reacts. Only places near the reacting sites were searched.", "eV": {"r²SCAN+rVV10": -0.21, "HSE06-D3(BJ)": -0.22, "rev-vdW-DF2": -0.19, "RPBE": 0.14, "ωB97M-V on a cluster": -0.21}, "agreement": "The slab's 3 methods with dispersion agree on the sign, and span 0.03 eV, or 14% of r²SCAN+rVV10's value. RPBE, without dispersion, has the opposite sign to r²SCAN+rVV10.", "zero_point_term_to_add_eV": {"r²SCAN+rVV10": 0.01}}, {"quantity": "reaction energy", "definition": "The energy of the path's end less that of the reactants apart. It's negative where the step releases energy. The product is the minimum in which this path ends, and may not be the lowest.", "eV": {"r²SCAN+rVV10": -2.21, "HSE06-D3(BJ)": -2.16, "rev-vdW-DF2": -1.9, "RPBE": -0.64, "ωB97M-V on a cluster": -2.33}, "agreement": "The slab's 3 methods with dispersion agree on the sign, and span 0.31 eV, or 14% of r²SCAN+rVV10's value. RPBE, without dispersion, has the same sign as r²SCAN+rVV10.", "zero_point_term_to_add_eV": {"r²SCAN+rVV10": 0.05}}], "rate_constants": {"about": "log₁₀ of rates in s⁻¹ over one saddle at one site, by harmonic transition-state theory. Each takes its method's energies, and r²SCAN+rVV10's quantum vibrations of the atoms that the zero-point terms cover, with those under 50 cm⁻¹ raised to that. The spread is that of the methods with dispersion. It isn't the whole error, since tunnelling, other paths, anharmonic motion and the other atoms' entropy are left out. None is given where a barrier is too low for the theory, or from a molecule that the method binds by under 3kT. They haven't been checked against measurements, and aren't rates of growth or etching.", "tables": [{"of": "From the gas over the saddle. It's for a free site and an ideal gas at 1 Torr, and holds while adsorbed molecules mostly desorb again. None is given where they would mostly fill the site.", "rates": [{"celsius": 25, "log10_per_second": {"r²SCAN+rVV10": -7.3, "HSE06-D3(BJ)": -9.8, "rev-vdW-DF2": -6.0, "RPBE": -21.7, "ωB97M-V on a cluster": -14.7}, "spread_in_decades": 8.7}, {"celsius": 250, "log10_per_second": {"r²SCAN+rVV10": -3.2, "HSE06-D3(BJ)": -4.6, "rev-vdW-DF2": -2.4, "RPBE": -11.4, "ωB97M-V on a cluster": -7.4}, "spread_in_decades": 5.0}, {"celsius": 600, "log10_per_second": {"r²SCAN+rVV10": -0.8, "HSE06-D3(BJ)": -1.6, "rev-vdW-DF2": -0.3, "RPBE": -5.7, "ωB97M-V on a cluster": -3.3}, "spread_in_decades": 3.0}]}, {"of": "From the adsorbed complex over the saddle. The molecule can desorb instead, so this doesn't rank gases by how readily they react.", "rates": [{"celsius": 25, "log10_per_second": {"r²SCAN+rVV10": -0.8, "HSE06-D3(BJ)": -3.5, "rev-vdW-DF2": 0.8, "RPBE": null, "ωB97M-V on a cluster": -8.3}, "spread_in_decades": 9.1}, {"celsius": 250, "log10_per_second": {"r²SCAN+rVV10": 4.5, "HSE06-D3(BJ)": 3.0, "rev-vdW-DF2": 5.4, "RPBE": null, "ωB97M-V on a cluster": 0.2}, "spread_in_decades": 5.2}]}, {"of": "Backwards from the path's end over the saddle.", "rates": [{"celsius": 25, "log10_per_second": {"r²SCAN+rVV10": -32.5, "HSE06-D3(BJ)": -34.0, "rev-vdW-DF2": -25.8, "RPBE": -20.2, "ωB97M-V on a cluster": -41.8}, "spread_in_decades": 16.0}, {"celsius": 250, "log10_per_second": {"r²SCAN+rVV10": -12.6, "HSE06-D3(BJ)": -13.5, "rev-vdW-DF2": -8.8, "RPBE": -5.7, "ωB97M-V on a cluster": -17.9}, "spread_in_decades": 9.1}, {"celsius": 600, "log10_per_second": {"r²SCAN+rVV10": -2.1, "HSE06-D3(BJ)": -2.6, "rev-vdW-DF2": 0.2, "RPBE": 2.1, "ωB97M-V on a cluster": -5.2}, "spread_in_decades": 5.4}]}]}, "states": {"about": "All of these are r²SCAN+rVV10's, unless a key names another method. An atom's number is its place in the cell, and a bonded neighbour is any atom within about 1.3 times the sum of the covalent radii, which at a saddle can be a mere contact. Energies count from the surface before the step, with any arriving gas far away. An imaginary wavenumber is from DFT's curvature along a direction that the optimiser's model gave, so its size is a lower limit. Bader's charges are left out where their basins were doubtful, and on a slab with covalent bonds between like atoms, where their signs can mislead. Löwdin's are on another scale, and are too positive by the electrons that their orbitals miss, as their mean shows. A slab's gap and edges are those of the whole thin slab at its k-points, surface states and underside included, so they aren't the material's own. Those points omit Γ, so they can overstate even the slab's gap, and serve only to compare states. Where a molecule has no bound empty level, its LUMO is a state of its box. The dipole is the whole cell's, and is positive where its positive end is on top.", "in_order": [{"state": "the surface before the step", "is": "a minimum", "bonded_neighbours_Å": {"Ge41": "Si49 2.37, Ge33 2.41, Ge36 2.41, Ge56 2.43"}, "loewdin_charges_e": {"Ge41": -0.05, "mean of all atoms": 0.04}, "gap_eV": {"r²SCAN+rVV10": 1.39, "HSE06-D3(BJ)": 1.81}, "band_edges_from_the_vacuum_eV": {"r²SCAN+rVV10": {"highest_filled": -6.28, "lowest_empty": -4.89}, "HSE06-D3(BJ)": {"highest_filled": -6.56, "lowest_empty": -4.75}}, "dipole_e_Å": -0.89}, {"state": "the arriving gas", "is": "a molecule of Cl₂", "lengths_Å": {"Cl83–Cl84": 1.99}, "bonded_neighbours_Å": {"Cl83": "Cl84 1.99", "Cl84": "Cl83 1.99"}, "loewdin_charges_e": {"Cl83": 0.05, "Cl84": 0.05, "mean of all atoms": 0.05}, "homo_lumo_gap_eV": {"r²SCAN+rVV10": 3.47, "HSE06-D3(BJ)": 4.75}}, {"state": "the adsorbed complex", "is": "a minimum off the path, the lowest that was found with the gas whole, which may lie at another site", "energy_eV": -0.21, "lengths_Å": {"Cl83–Cl84": 2.0, "Cl83–Cl80": 3.11, "Cl83–Cl73": 3.48}, "bonded_neighbours_Å": {"Cl73": "Si49 2.03", "Cl80": "Ge56 2.17", "Cl83": "Cl84 2.00", "Cl84": "Cl83 2.00"}, "loewdin_charges_e": {"Cl73": -0.16, "Cl80": -0.21, "Cl83": 0.04, "Cl84": 0.03, "mean of all atoms": 0.04}, "gap_eV": {"r²SCAN+rVV10": 1.39, "HSE06-D3(BJ)": 1.82}, "dipole_e_Å": -0.93}, {"state": "the path's start", "is": "a minimum", "energy_eV": 0.38, "lengths_Å": {"Cl83–Cl84": 1.99, "Ge41–Cl83": 3.21}}, {"state": "the saddle", "is": "a saddle", "energy_eV": 0.53, "lengths_Å": {"Cl83–Cl84": 2.11, "Ge41–Cl83": 2.83}, "imaginary_wavenumber_per_cm": 86, "bonded_neighbours_Å": {"Ge41": "Ge33 2.43, Ge56 2.50, Ge36 2.50, Si49 2.55", "Cl83": "Cl84 2.11, Si49 2.51", "Cl84": "Cl83 2.11"}, "loewdin_charges_e": {"Ge41": -0.02, "Cl83": 0.1, "Cl84": -0.06, "mean of all atoms": 0.04}, "gap_eV": {"r²SCAN+rVV10": 0.96, "HSE06-D3(BJ)": 1.45}, "dipole_e_Å": -0.91, "other_bonds_since_the_reactants": "Si49–Cl83 formed"}, {"state": "the path's end", "is": "a minimum", "energy_eV": -2.21, "lengths_Å": {"Cl83–Cl84": 3.27, "Ge41–Cl83": 3.29}, "bonded_neighbours_Å": {"Ge41": "Cl81 2.28, Ge56 2.39, Ge36 2.39, Ge33 2.43", "Cl83": "Si49 2.06", "Cl84": "Si49 2.03"}, "loewdin_charges_e": {"Ge41": 0.24, "Cl83": -0.18, "Cl84": -0.17, "mean of all atoms": 0.04}, "gap_eV": {"r²SCAN+rVV10": 1.55, "HSE06-D3(BJ)": 1.97}, "dipole_e_Å": -0.92, "other_bonds_since_the_reactants": "Ge41–Cl81, Si49–Cl83 and Si49–Cl84 formed, and Ge41–Si49 and Si49–Cl81 parted"}]}, "structures": {"about": "Positions in Å of the reacting groups and the atoms that hold them, with the vacuum along +z. The minima and saddles are r²SCAN+rVV10's. The slab is periodic in its plane, so two bonded atoms may be printed a cell apart.", "the path's start": "Ge33 2.65 5.51 12.58; Ge36 5.50 2.89 12.43; Ge41 4.12 4.19 14.00; Si49 5.60 5.71 15.13; Ge56 3.30 2.14 15.15; Cl81 6.42 4.53 16.59; Cl83 2.65 5.30 16.63; Cl84 2.80 5.45 18.62", "the saddle": "Ge33 2.69 5.51 12.54; Ge36 5.52 2.92 12.49; Ge41 4.09 4.23 14.06; Si49 5.57 5.90 15.31; Ge56 3.20 2.15 15.12; Cl81 6.77 4.76 16.53; Cl83 3.57 5.22 16.66; Cl84 3.19 5.51 18.71", "the path's end": "Ge33 2.75 5.60 12.55; Ge36 5.53 2.72 12.21; Ge41 4.09 3.93 13.68; Si49 5.72 6.76 16.09; Ge56 3.09 2.20 15.00; Cl81 5.81 4.18 15.15; Cl83 3.73 6.22 16.02; Cl84 6.45 6.01 17.83"}, "notes_on_the_results": {"doubts": ["The layer is crowded, with a Cl of the reacting atom 3.00 Å from another atom's, and the energies include that strain or its relief.", "The path's start lies 0.59 eV above the adsorbed complex. No path up to it was converged, so a higher saddle may lie there.", "By the path's end, Ge41–Si49 and Si49–Cl81 parted too. The search didn't ask for that, and the energies include it."]}, "run_times": ["search for the lowest product with the learned potential PET-MAD and D3(BJ), 2 runs (82 to 84 atoms): 144 to 223 s each on 16 vCPUs (AMD EPYC, Intel Xeon).", "r²SCAN+rVV10 relaxation, with the learned potential PET-MAD choosing the steps, 13 runs (80 to 84 atoms): 36 to 100 s each on 16 vCPUs (AMD EPYC, Intel Xeon).", "r²SCAN+rVV10 single point, with a search for lower electronic states, 16 runs (80 to 84 atoms): 72 to 275 s each on 16 vCPUs (AMD EPYC, Intel Xeon).", "r²SCAN+rVV10 relaxation of a molecule in the DFT code, with the learned potential PET-MAD choosing the steps (2 atoms): 10 s on 8 vCPUs (AMD EPYC).", "r²SCAN+rVV10 single point of a molecule in the DFT code, with a search for lower electronic states (2 atoms): 13 s on 8 vCPUs (AMD EPYC).", "relaxations with the learned potential PET-MAD and D3(BJ) (82 atoms): 105 s on 8 vCPUs (AMD EPYC).", "search for the step's paths with the learned potential PET-MAD and D3(BJ), 2 runs (84 atoms): 817 to 2,993 s each on 16 vCPUs (AMD EPYC, Intel Xeon).", "starts for a second search with the learned potential PET-MAD and D3(BJ), 2 runs (84 atoms): 200 to 425 s each on 8 vCPUs (AMD EPYC).", "searches for saddles and their ends with a learned potential, and not DFT, 2 runs (84 atoms): 38 to 206 s each on one shared H100.", "r²SCAN+rVV10 search for saddles and their ends in the DFT code, with the learned potential PET-MAD choosing the steps, 2 runs (84 atoms): 668 to 798 s each on 16 vCPUs (AMD EPYC).", "rev-vdW-DF2 single point of a molecule in the DFT code, with a search for lower electronic states (2 atoms): 9 s on 8 vCPUs (AMD EPYC).", "RPBE single point of a molecule in the DFT code, with a search for lower electronic states (2 atoms): 5 s on 8 vCPUs (AMD EPYC).", "HSE06-D3(BJ) single point of a molecule in the DFT code, with a search for lower electronic states (2 atoms): 9 s on 8 vCPUs (AMD EPYC).", "ωB97M-V single point of a molecule in the DFT code, with a search for lower electronic states (2 atoms): 19 s on 8 vCPUs (AMD EPYC).", "rev-vdW-DF2 single point, with a search for lower electronic states, 4 runs (82 to 84 atoms): 57 to 94 s each on 16 vCPUs (AMD EPYC, Intel Xeon).", "RPBE single point, with a search for lower electronic states, 4 runs (82 to 84 atoms): 52 to 142 s each on 16 vCPUs (AMD EPYC, Intel Xeon).", "HSE06-D3(BJ) single point, with a search for lower electronic states, 3 runs (82 to 84 atoms): 16 to 18 s each on one H200.", "ωB97M-V single point, with a search for lower electronic states, 3 runs (82 to 84 atoms): 43 to 46 s each on one H200.", "r²SCAN+rVV10 force constants by finite differences in the DFT code, 7 runs (82 to 84 atoms): 489 to 979 s each on 16 vCPUs (AMD EPYC, AMD EPYC 9755, Intel Xeon).", "r²SCAN+rVV10 force constants by finite differences in the DFT code (2 atoms): 23 s on 8 vCPUs (AMD EPYC).", "rev-vdW-DF2 single points on 3 structures in the DFT code, with a search for lower electronic states (84 atoms): 219 s on 16 vCPUs (AMD EPYC).", "RPBE single points on 3 structures in the DFT code, with a search for lower electronic states (84 atoms): 216 s on 16 vCPUs (AMD EPYC).", "HSE06-D3(BJ) single points on 3 structures in the DFT code, with a search for lower electronic states (84 atoms): 47 s on one H200.", "single points of a molecule or a capped cluster in HSE06-D3(BJ), ωB97M-V, r²SCAN+rVV10, in a triple-zeta basis, in the DFT code, 5 runs (2 to 22 atoms): 3 to 330 s each on 8 vCPUs (AMD EPYC, Intel Xeon).", "search for open lines to the bond with the learned potential PET-MAD and D3(BJ) (84 atoms): 700 s on 16 vCPUs (AMD EPYC).", "r²SCAN+rVV10 search for a direct attack in the DFT code, with the learned potential PET-MAD choosing the steps (84 atoms): 2,211 s on 16 vCPUs (Intel Xeon).", "search for an intact product with the learned potential PET-MAD and D3(BJ) (84 atoms): 532 s on 16 vCPUs (AMD EPYC).", "HSE06-D3(BJ) single point, with a search for lower electronic states (84 atoms): 912 s on 16 vCPUs (Intel Xeon).", "ωB97M-V single point, with a search for lower electronic states (84 atoms): 2,176 s on 16 vCPUs (AMD EPYC)."]}